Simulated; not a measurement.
{"formula": "CaRuSn4", "space_group": "I4/mcm", "property": "relaxed structure and formation energy", "method": {"name": "r²SCAN", "program": "dft", "known_error": "On alloys and other crystals with few anions or none in our tests, it missed measured formation enthalpies by 0.05 eV per atom and volumes by 1.5% on average. Its competing phases and elements may have used any of our builds. Put on one zero, their energies agreed within 0.13 meV per atom in nine of ten, but about one magnetic run in fifty ended in another state."}, "notes": ["A learned potential took the relaxation's first steps, and DFT finished it. No distortion of lower symmetry was looked for, except any that an order of spins or orbitals brings, so the crystal may be unstable against one.", "The values with spin–orbit coupling rest on a further run, with no atom moved. All the others leave it out.", "The hull is built from a list of measured and predicted phases of these elements, in the same method. Most of those were relaxed by a learned potential and then loosely by DFT, which in a few left the potential's cell as it was.", "In our tests the cohesive energies of 22 transition metals missed by 0.4 eV per atom on average, and a compound carries its elements' errors in proportion.", "The states at the Fermi level are averaged over about 0.1 eV.", "The formation energy is relative to fcc Ca, hcp Ru and grey Sn.", "Our list of phases has no other structure of this formula, so none was compared.", "r²SCAN puts grey tin, the reference for Sn, about 0.1 eV per atom too far below white tin, the metal (against the real difference in Mehl et al., arXiv:2010.07168). So a metal's formation energy can be about 0.1 eV too high for each Sn atom, as our fit to measured intermetallics also finds, with a wide scatter. That changes its energy above the hull only where elemental Sn is a competing phase."], "values": {"formation_energy_eV_per_atom": -0.301, "energy_above_hull_meV_per_atom": 57, "cohesive_energy_eV_per_atom": 3.87, "band_gap_eV": 0.0, "states_at_fermi_level_per_eV_per_atom": 0.3, "unenhanced_sommerfeld_coefficient_mJ_per_K2_per_mol_of_atoms": 0.72, "density_g_per_cm3": 6.97, "volume_Å3_per_atom": 24.44, "magnetic_order": "none", "formation_energy_with_spin_orbit_eV_per_atom": -0.3, "band_gap_with_spin_orbit_eV": 0.0, "states_at_fermi_level_with_spin_orbit_per_eV_per_atom": 0.3, "dimensions_of_bonding": 3, "is_polar": false, "nearest_neighbours_Å": {"Ru–Sn": 2.83, "Ca–Ru": 3.21}, "neighbours": {"Ca": "2 Ru at 3.21 Å and 8 Sn at 3.24 Å", "Ru": "8 Sn at 2.83 Å and 2 Ca at 3.21 Å", "Sn": "2 Ru at 2.83 Å, 4 Sn (1 at 2.99, 1 at 3.01 and 2 at 3.21 Å) and 2 Ca at 3.24 Å"}, "lowest_mixture_of_other_formulas": [{"formula": "Ru3Sn7", "space_group": "Im-3m", "share_of_atoms": 0.417, "formation_energy_eV_per_atom": -0.166, "structure_is_from": "the Materials Project"}, {"formula": "CaSn2", "space_group": "R-3m", "share_of_atoms": 0.375, "formation_energy_eV_per_atom": -0.548, "structure_is_by_analogy": true}, {"formula": "CaRuSn3", "space_group": "Pm-3n", "share_of_atoms": 0.208, "formation_energy_eV_per_atom": -0.401, "structure_is_by_analogy": true}], "energy_above_that_mixture_meV_per_atom": 57}, "structure": {"cell": {"a": 6.764, "c": 12.821}, "sites": [["Ca", "4c", 0, 0, 0], ["Ru", "4a", 0, 0, 0.25], ["Sn", "16l", 0.1564, 0.6564, 0.1557]], "relaxed_in": "r²SCAN", "before_relaxation": {"source": "a guess, made by putting other elements into another crystal's structure, and relaxing or resizing it with learned potentials", "space_group": "I4/mcm", "cell": {"a": 6.784, "c": 12.904}, "sites": [["Ca", "4c", 0, 0, 0], ["Ru", "4a", 0, 0, 0.25], ["Sn", "16l", 0.1576, 0.6576, 0.1565]]}}, "notes_on_the_results": {"notes": ["The relaxed crystal is itself among the listed phases, one built by analogy with a form of MgRuSn₄.", "No lower state came from starting with parallel or opposed spins."]}, "run_times": {"relaxation_and_ground_state": ["The learned potential PET-MAD, first guess at the structure, which DFT may not use (12 atoms): 12 s on 4 vCPUs (AMD EPYC).", "r²SCAN single point, 7 runs (12 atoms): from 10 s (147 k-points, light settings) to 29 s (147 k-points, spin-polarised, light settings) on 4 vCPUs (AMD EPYC), summing to 2.0 min.", "r²SCAN single point, 4 runs (24 atoms, 64 k-points, spin-polarised, light settings): 12 to 19 s each on 16 vCPUs (AMD EPYC), summing to 64 s.", "r²SCAN relaxation (12 atoms, 147 k-points, 6 steps): 10 s on 16 vCPUs (AMD EPYC).", "r²SCAN single point with band energies (12 atoms, 147 k-points, bands at 90 k-points): 15 s on 16 vCPUs (AMD EPYC).", "r²SCAN single point with density of states (12 atoms, 75 k-points, 600-point k-mesh for the density of states): 12 s on 16 vCPUs (AMD EPYC).", "r²SCAN+SOC single point with density of states (12 atoms, 75 k-points, 600-point k-mesh for the density of states): 26 s on 16 vCPUs (AMD EPYC).", "Together these used 43 vCPU-minutes."]}}